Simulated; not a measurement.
{"formula": "HoFeO3", "space_group": "Pnma", "property": "the electronic and static permittivities, Born charges and optical vibrations at Γ", "method": {"name": "the dielectric response, starting from the crystal as relaxed in RPBE", "program": "our DFT code", "run_in": "RPBE", "as_run": ["Our DFT code calculated the response to a field and the vibrations at Γ by perturbation theory in RPBE, for the relaxed crystal, in its magnetic order."], "by_quantity": ["birefringence: RPBE, of the electrons alone, at long wavelengths; in size", "refractive index: RPBE, of the electrons alone, at long wavelengths"], "in_general": "Perturbation theory gives the electronic permittivity and, except in most magnets, the Born charges. Where it can't take the ground state's functional, another stands in. Harmonic vibrations give the ions' part. Against measurements, r²SCAN's electronic permittivity was typically 5% off (HSE06's 2%), at worst 31% high or 66% low, and the top frequency 3%. Across 120 crystals, r²SCAN's static permittivity was typically 4% off below 20, and 21% above. Our DFT code gives the electrons' response and force constants. A repeat uses VASP. Our own scripts take slopes where runs give only forces or Berry phases, impose symmetry and sum rules, find the modes, and apply Gonze and Lee's formulas.", "caveats": ["In our tests r²SCAN's ε∞ was 7% above measurement in GaAs, but 29% in Cu₂O, whose band edge has d states.", "Our PAW files hold the 4f electrons of Ho in the core, as those of a trivalent ion, so its 4f moments and levels are left out unless a method treats that shell by name."]}, "notes": ["Our DFT code calculated the response to a field and the vibrations at Γ by perturbation theory in RPBE, for the relaxed crystal, in its magnetic order."], "caution": "Some of these results are doubtful; see the notes after them.", "values": {"electronic_permittivity": 9.99, "static_permittivity": 54.5, "refractive_index": 3.161, "birefringence": 0.166, "lowest_optical_vibration_at_Γ_in_cm⁻¹": 61, "highest_vibration_at_Γ_without_the_longitudinal_shift_in_cm⁻¹": 536, "highest_vibration_at_Γ_with_the_longitudinal_shift_in_cm⁻¹": 545}, "structure": {"cell": {"a": 5.678, "b": 7.734, "c": 5.314}, "sites": [["Ho", "4c", 0.0724, 0.25, 0.4783], ["Fe", "4a", 0, 0, 0], ["O", "4c", 0.4564, 0.25, 0.6186], ["O", "8d", 0.1934, 0.5609, 0.6938]], "relaxed_in": "RPBE", "starting_structure": "a measured one from the Crystallography Open Database"}, "notes_on_the_results": {"notes": ["Electronic permittivity ε∞, with the ions held: 10.62 along a, 9.78 along b and 9.57 along c, with a mean of 9.99. Well below the gap and above the vibrations, the mean gives a refractive index of 3.161, and the birefringence is 0.166. In RPBE, whose gaps are usually too narrow, the least direct gap is only 0.75 eV, so the index and the figures that follow from it may be too large. In our tests r²SCAN's ε∞ was 7% above measurement in GaAs, but 29% in Cu₂O, whose band edge has d states.", "Born charges in e, as means over directions: Ho +3.87 (principal values +3.59, +3.73 and +4.29), Fe +4.84, O1 −2.91 (principal values −3.73, −2.93 and −2.06), O2 −2.90 (principal values −3.94, −2.51 and −2.26).", "Static permittivity, with the ions free and the cell held: 53.5 along a, 61.1 along b and 48.9 along c, with a mean of 54.5. Of the 44.5 that the ions add to the mean, 7.52 comes from the vibration at 184 cm⁻¹ (kinetic energy 59% Fe and 34% O), 7.06 from that at 193 cm⁻¹ (68% O, 18% Fe and 14% Ho) and 6.94 from that at 123 cm⁻¹ (59% O, 27% Ho and 14% Fe). The lowest vibration that adds 0.1 or more is at 88 cm⁻¹ (74% Ho and 23% Fe), and adds 0.98. The polar vibrations' mean frequency, weighted by what each adds and taken over inverse squares, is 167 cm⁻¹.", "Optical vibrations at Γ, without the longitudinal shift, run from 61 to 536 cm⁻¹, and number 57. The lowest one's kinetic energy is 77% Ho, 13% O and 10% Fe, and the highest one's 100% O. With the field that a long polar wave brings, the highest frequency in any direction is 545 cm⁻¹, and that vibration's kinetic energy is 86% O and 11% Fe."], "on_the_method": {"caveats": ["In RPBE, whose gaps are usually too narrow, the least direct gap is only 0.75 eV, so the index and the figures that follow from it may be too large."]}}, "run_times": {"this_calculation": ["Our DFT code, RPBE DFPT Γ-point phonons, permittivity and Born charges with their ground state (20 atoms, 180 k-points, 720-point k-mesh for the field's response in a reduced basis, spin-polarised): 37 min on 16 vCPUs (AMD EPYC)."]}}